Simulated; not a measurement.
{"formula": "TlCuThSe3", "space_group": "Cmcm", "property": "point defect", "of": {"defect": "Th vacancy"}, "method": {"name": "HSE06 supercell at one k-point, with the atoms held where r²SCAN+rVV10 left them after a search in PBEsol, and corrected for its size", "program": "VASP 6.6.1, with our DFT code for the band gap and the permittivities, and pydefect 0.10.1 for the correction"}, "notes": ["Charges from +2 to −4 were calculated, in a supercell of 48 atoms whose images lie 9.5 Å apart. There, at one mean-value k-point, away from Γ, VASP relaxed 41 defect structures with PBEsol, and then, with r²SCAN+rVV10, the best at each charge that the defect held. A relaxation stops, often at its first step in the second functional, once it is predicted to gain under 4 meV more in the first or 8 meV in the second, and that gain is counted. One that runs out of steps may have up to 50 meV left. The size correction (after Kumagai and Oba) uses a static permittivity of 15 to 21 by axis.", "The remaining notes are on the crystal's structure and ground state.", "r²SCAN+rVV10 puts Cu's and Ag's filled d levels too high, so such a compound's gap is typically 0.6 to 1.1 eV too narrow, and can close."], "caution": "Some of these results are doubtful; see the notes after them.", "structure": {"cell": {"a": 4.173, "b": 14.232, "c": 10.887}, "sites": [["Tl", "4c", 0, 0.2518, 0.25], ["Cu", "4c", 0, 0.5343, 0.25], ["Th", "4a", 0, 0, 0], ["Se", "4c", 0, 0.9328, 0.25], ["Se", "8f", 0, 0.367, 0.5664]], "relaxed_in": "r²SCAN+rVV10", "starting_structure": "a measured one from the Crystallography Open Database"}, "values": {"host_band_gap_eV": 2.26, "stable_charges": null, "transition_levels": [{"charges": "+2/+1", "above_valence_band_eV": null, "below_conduction_band_eV": null}, {"charges": "+1/0", "above_valence_band_eV": null, "below_conduction_band_eV": null}, {"charges": "0/-3", "above_valence_band_eV": 0.68, "below_conduction_band_eV": 1.58}, {"charges": "-3/-4", "above_valence_band_eV": 0.84, "below_conduction_band_eV": 1.42}]}, "ground_state": {"method": "r²SCAN+rVV10", "program": "our DFT code", "energy_above_hull_meV_per_atom": 0, "magnetic_order": "none"}, "notes_on_the_results": {"notes": ["VASP then ran HSE06 on eight of the defect's structures and on the perfect cell, with the atoms held. Those are the states that were stable in r²SCAN or might become so, and the hybrid hasn't tested any other charge. The valence-band top is the perfect cell's highest level, moved by r²SCAN's step from its k-point to the true top, and the gap of 2.3 eV is HSE06's by our DFT code. These values leave out spin–orbit coupling, which narrows the ground state's gap by 0.02 eV.", "A carrier is widely spread in the hybrid. In so small a cell its exchange with itself and the size correction then make its level too deep, so that isn't settled.", "As the Fermi level rises through the gap, the defect's charge seems to go from +2 to +1, then 0, then −3, then −4. (+2/+1) isn't settled, and came out 0.16 eV above the valence-band top and 2.09 eV below the conduction-band bottom. (+1/0) isn't settled, and came out 0.42 eV above the valence-band top and 1.84 eV below the conduction-band bottom. (0/−3) lies 0.68 eV above the valence-band top and 1.58 eV below the conduction-band bottom. It takes more than one electron at once (negative U), and there the charge −1 lies 0.35 eV higher and −2 lies 0.00 eV higher. (−3/−4) lies 0.84 eV above the valence-band top and 1.42 eV below the conduction-band bottom.", "Counting from the valence-band top, the study from r²SCAN+rVV10's energies, in the same gap, has (+2/0) at 0.08 eV; (0/−1) at 0.43 eV; (−1/−2) at 0.54 eV; (−2/−3) at 0.80 eV; (−3/−4) at 0.98 eV. Not all of that study's levels are settled.", "At a charge of −4, its 6 nearest Se (at first 2.90 Å away) move by up to 0.2 Å outwards and 0.2 Å inwards, and its 4 nearest Cu (at first 3.46 Å away) move about 0.05 Å outwards. At a charge of −3, with one unpaired electron and 57% of the atoms' spin on two Se and one Cu, its 6 nearest Se (at first 2.90 Å away) move by up to 0.2 Å outwards and 0.2 Å inwards, and its 4 nearest Cu (at first 3.46 Å away) move about 0.05 Å outwards. At a charge of 0, one Se atom nearby moves 1.8 Å towards the site, and then has 1 Se at 2.37 Å and 1 Cu at 2.40 Å. At a charge of +1, with one unpaired electron and 51% of the atoms' spin on two Se and two Cu, one Se atom nearby moves 2.4 Å, into the empty site, and then has 4 Se at 2.53 to 2.98 Å. At a charge of +2, one Se atom nearby moves 3.1 Å, into the empty site, and then has 5 Se at 2.44 to 2.77 Å.", "At a charge of +1 a carrier has a wide orbital, which in so small a cell gains up to 0.10 eV too much by exchange with itself, so it may be bound that much less.", "At a charge of −2 or above, the vacancy's holes can bond the anions around it in many ways. So further starting structures brought those anions together, or moved one towards the empty site. The most promising new structures, if any, were also relaxed in r²SCAN+rVV10, and count where it finds them clearly lower. A still lower one isn't ruled out. Much of the conduction-band bottom lies on Th, whose 5f levels r²SCAN+rVV10 misplaces, so the defect's levels are less sure than usual. That near the valence-band top, and at so high a charge, (+2/+1) may not lie in the gap at all, given the error of the correction for the cell's size.", "At a charge of +1 and +2 it has in effect become Se on Th's site beside a vacancy of Se. No barrier to that change was calculated, so a plain vacancy may persist, with other levels. Only the nearest neighbours are listed, so longer bonds may be left out."], "on_the_method": {"known_error": "This sort of defect wasn't checked systematically, but donors' levels deeper than 0.1 eV were 0.3 eV from measured ones on average, and anion vacancies' 0.5 eV."}}, "run_times": {"this_property": ["Our DFT code, r²SCAN single point, 2 runs (12 atoms): 15 s (48 k-points) and 26 s (144 k-points) on 4 vCPUs (AMD EPYC).", "Our DFT code, r²SCAN single point with band energies (12 atoms, 48 k-points, bands at 52 k-points): 11 s on 16 vCPUs (AMD EPYC).", "Our DFT code, r²SCAN single point with band energies (12 atoms, 48 k-points, bands at 16 k-points): 23 s on 4 vCPUs (AMD EPYC).", "Our DFT code, HSE06 single point with band energies (12 atoms, 48 k-points, bands at 2 k-points): 3.6 min on 16 vCPUs (Intel Xeon).", "Our DFT code, r²SCAN single point with band energies (12 atoms, 81 k-points, bands at 4 k-points): 17 s on 4 vCPUs (Intel Xeon).", "Our DFT code, r²SCAN DFPT Γ-point phonons, permittivity and Born charges with their ground state (12 atoms, 81 k-points, further k-points of its own for the field's response): 50 s on 16 vCPUs (AMD EPYC).", "pydefect, finite-size charge corrections, 55 runs: 1 to 4 s each on 4 vCPUs, summing to 2.1 min.", "Its runs, timed or not, include those on the perfect crystal, and the semilocal search for the defect's structures."]}}